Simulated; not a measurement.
{"case": "Ge in place of Ga at the interface of Pt(311) on GaN(10-10)", "method": "The results below are calculated by density functional theory, and not measured. Each follows the name of its functional. The learned potential PET-MAD relaxed 81 starting structures. From its lowest and displacements of the best, r²SCAN in our DFT code (PAW, 500 eV, Gaussian smearing of 0.1 eV) relaxed 18 to 0.02 eV/Å on a shifted 4×3 k-mesh, and gave the listed sites' values on 7×5. The slab has a dipole correction. Its two ends are held, at the distance that PET-MAD's relaxation or else the clean cell gave, unless r²SCAN's stress across it was over 0.3 GPa and so reset that. HSE06, also in our DFT code, ran on the whole cell at r²SCAN's structures. Its value is its difference from r²SCAN on 4×3, added to r²SCAN's. Taking that on 2×2 instead moves the energies and shifts that are given by up to 0.01 eV. For 4 of HSE06's sites our DFT code warned that a state with a gap or unpaired electrons might lie lower, which wasn't pursued. Band edges are the bulk crystal's in the same functional, placed in the cell by the potential at its atoms. For the lower density, only each region's lowest site, and any undistorted rival of a distorted one, were relaxed again by r²SCAN in a wider cell, with spin where they had it and values on 3×3. The meshes leave a change of under about 0.03 eV between the densities unresolved. A site has spin only where a moment is given. Nothing has spin–orbit coupling.", "check_against_measurements": "Too few measurements were found to check this method on compounds: r²SCAN missed 5 measured shifts of the barrier, all but one by hydrogen at an unknown density, by 0.06 eV (root mean square), against 0.14 eV for guessing no change. At contacts on Si and Ge the same method failed its checks of both segregation energies and shifts. No measurement tested a segregation or partition energy at a contact on a compound, which site is lowest, the barriers themselves, or any value in HSE06 or at the lower density.", "numerical_checks": "In 24 cases at contacts, r²SCAN single points in VASP came within 0.08 eV of our DFT code's for one segregation energy each and any shift, and a finer k-mesh moved those by up to 0.04 eV. A longer search found no lower site for that energy but for a form of Se in Si that only a dense sheet can take. A slab thinner by a fifth moved four dopants' energies at one contact by up to 0.07 eV from the semiconductor's interior and 0.13 eV from the metal's.", "limits": "This is one ordered interface at 0 K, with one dopant atom in each cell. It has no steps, dislocations, vacancies, clusters or second phases, which can dominate a real sample, and nothing tests whether so much of the dopant would dissolve.", "interface": "Calculated figures here are r²SCAN's, unless another method is named. Pt (fcc, space group Fm-3m, with a = 3.94 Å before straining) is laid with its (311) face on GaN(10-10), and its [1 −2 −1] direction along the semiconductor's [1 −2 1 0]. The semiconductor has r²SCAN's own lattice, and the contact is strained to fit it, by −1.1% along that direction and −2.8% across it. That leaves it under a mean compression of 3.6 GPa, which a relaxed film lacks. That stress raises a dopant's energy inside the contact by about 0.11 eV for each 5 Å³ that it adds, and does the opposite for one that shrinks the crystal. This orientation was picked because it fits a small cell, and needn't be the one in which a real film grows. The GaN ends in a plane of 3 Ga and 3 N. The next plane has 1 Pt, and the one over it 4 Pt. At the interface, 1 Pt lies off the contact's own sites, and is counted with it. The bonds from the semiconductor to the contact, up to 1.2 times the sum of the covalent radii, are 4 Ga–Pt of 2.41 to 2.87 Å and 3 N–Pt of 2.08 to 2.10 Å. The contact lacks 1 Pt, whose site 2.3 Å over the boundary is empty. The slab has 23 Å of the semiconductor under 15 Å of the contact. The contact's far face is held on the strained crystal's sites, and is bare. Hydrogen closes every bond of the semiconductor's far face. The learned potential PET-MAD searched over where the contact begins and how the two lie, with single atoms of Pt added or removed, and r²SCAN relaxed 10 of its lowest structures. The lowest of those was taken. Short anneals with that potential then found no lower arrangement of the same atoms. The search may have missed a lower structure, and kept only abrupt ones, so any mixing or further reaction of the two crystals is left out. The structure wasn't compared with a measured one.", "definitions": "The segregation energy is that of the cell with Ge on the lowest site found at the interface, less that with it on the lowest found in one side's interior, both in place of Ga. It is negative where the dopant prefers the interface, which reaches from about 4.0 Å under the boundary to 4.1 Å over it. The boundary is the height at which GaN, below, meets Pt. The energies in sites count from that lowest site at the interface. Every cell is neutral and has one dopant, so in an interior too the dopants form a sheet. Its carriers can pass to the other side, 1 to 2 nm away, so that reference isn't a bulk crystal's at a set Fermi level. The shift is the doped cell's barrier for electrons less the clean cell's, from the electrostatic potential at the deep atoms of each side, so that it includes any band bending in the first 1 to 2 nm. The barrier for holes changes by as much the other way. A barrier lies between the Fermi level and a band edge of bulk GaN, and is negative where the Fermi level is in that band. It wasn't tried in place of N or Pt or as an interstitial, where it may lie lower.", "warnings": ["Inside GaN the dopant trades some charge with Pt, which lowers that reference by an amount that depends on its depth and density.", "Some of these results are doubtful; see the notes after them."], "dopant_density_in_1e14_per_cm2": 2.02, "segregation_energy_eV": {"from the interior of GaN": {"r2SCAN": -1.79, "HSE06": -1.92}}, "electron_barrier_shift_eV": {"r2SCAN": -0.36, "HSE06": -0.4}, "lowest_site_at_the_interface": {"relaxed_in": "r2SCAN", "place": "the first atomic layer of GaN", "sort": "in place of Ga", "height_over_the_boundary_A": -1.0, "neighbours": "3 N at 1.89 to 1.91 Å and 1 Pt at 2.32 Å", "replaces_atom": 113}, "barriers_eV": {"r2SCAN": {"clean": {"for electrons": 1.44, "for holes": 0.92}, "doped": {"for electrons": 1.08, "for holes": 1.28}}, "HSE06": {"clean": {"for electrons": 1.94, "for holes": 1.25}, "doped": {"for electrons": 1.54, "for holes": 1.65}}}, "at_a_lower_density_in_r2SCAN": {"dopant_density_in_1e14_per_cm2": 0.67, "segregation_energy_eV": {"from the interior of GaN": -0.98}, "electron_barrier_shift_eV": -0.12, "neighbours_at_the_interface": "3 N at 1.89 to 1.90 Å and 1 Pt at 2.32 Å"}, "sites": [{"relaxed_in": "r2SCAN", "place": "the interior of GaN", "sort": "in place of Ga", "height_over_the_boundary_A": -12.9, "neighbours": "4 N at 1.88 to 1.90 Å", "replaces_atom": 55, "counts_as_the_interface": false, "energy_eV": {"r2SCAN": 1.79, "HSE06": 1.92}, "raises_the_upper_ends_levels_against_the_lowers_by_eV": {"r2SCAN": 2.31}}, {"relaxed_in": "r2SCAN", "place": "the sixth atomic layer of GaN", "sort": "in place of Ga", "height_over_the_boundary_A": -7.4, "neighbours": "4 N at 1.87 to 1.90 Å", "replaces_atom": 73, "counts_as_the_interface": false, "energy_eV": {"r2SCAN": 1.22}, "raises_the_upper_ends_levels_against_the_lowers_by_eV": {"r2SCAN": 1.8}}, {"relaxed_in": "r2SCAN", "place": "the third atomic layer of GaN", "sort": "in place of Ga", "height_over_the_boundary_A": -3.8, "neighbours": "4 N at 1.82 to 1.90 Å", "replaces_atom": 89, "counts_as_the_interface": true, "energy_eV": {"r2SCAN": 0.49, "HSE06": 0.45}, "electron_barrier_shift_eV": {"r2SCAN": -1.23, "HSE06": -1.34}}, {"relaxed_in": "r2SCAN", "place": "the second atomic layer of GaN", "sort": "in place of Ga", "height_over_the_boundary_A": -1.9, "neighbours": "4 N at 1.85 to 1.90 Å", "replaces_atom": 101, "counts_as_the_interface": true, "energy_eV": {"r2SCAN": 0.13, "HSE06": 0.09}, "electron_barrier_shift_eV": {"r2SCAN": -0.64, "HSE06": -0.71}}, {"relaxed_in": "r2SCAN", "place": "the second atomic layer of GaN", "sort": "in place of Ga", "height_over_the_boundary_A": -1.9, "neighbours": "4 N at 1.85 to 1.91 Å", "replaces_atom": 91, "counts_as_the_interface": true, "energy_eV": {"r2SCAN": 0.28}, "electron_barrier_shift_eV": {"r2SCAN": -0.67}}, {"relaxed_in": "r2SCAN", "place": "the first atomic layer of GaN", "sort": "in place of Ga", "height_over_the_boundary_A": -1.0, "neighbours": "3 N at 1.89 to 1.91 Å and 1 Pt at 2.32 Å", "replaces_atom": 113, "counts_as_the_interface": true, "energy_eV": {"r2SCAN": 0.0, "HSE06": 0.0}, "electron_barrier_shift_eV": {"r2SCAN": -0.36, "HSE06": -0.4}}, {"relaxed_in": "r2SCAN", "place": "the first atomic layer of GaN", "sort": "in place of Ga", "height_over_the_boundary_A": -0.9, "neighbours": "3 N at 1.89 to 1.93 Å and 1 Pt at 2.37 Å", "replaces_atom": 103, "counts_as_the_interface": true, "energy_eV": {"r2SCAN": 0.17}, "electron_barrier_shift_eV": {"r2SCAN": -0.35}}], "change_in_an_electrons_potential_energy": {"about": "In r²SCAN, with the dopant on that lowest site: the median over the other atoms in slices of 4 Å, against the deep atoms of GaN.", "height_over_the_boundary_A": [-24, -22, -18, -14, -10, -6, -2, 2, 6, 10, 14], "eV": [0.0, 0.0, 0.0, 0.0, 0.0, 0.01, 0.03, 0.33, 0.35, 0.35, 0.35]}, "structures": {"about": "Cartesian positions in Å, both relaxed in r²SCAN. The doped one has the lowest site at the interface, and began from PET-MAD's relaxed structure. Atoms count from 1.", "cell": [[3.1829, 5.1839, 0.0], [-6.3657, 5.1839, 0.0], [0.0, 0.0, 54.2164]], "boundary_z": 32.01, "held_atoms": [1, 2, 3, 4, 17, 18, 19, 20, 33, 34, 35, 36, 49, 50, 51, 52, 53, 54, 141, 142, 149, 150, 157, 158, 165, 166], "clean": ["Ga 0.003 0.055 7.989", "N -3.180 8.450 8.123", "Ga -4.771 7.757 9.000", "N -4.771 5.823 8.976", "Ga -4.773 5.187 10.806", "N -1.590 8.416 10.818", "Ga -3.182 7.775 11.741", "N -3.182 5.823 11.734", "Ga -3.183 5.186 13.571", "N -3.183 3.232 13.575", "Ga -1.592 7.777 14.494", "N -1.592 5.824 14.492", "Ga -1.594 5.186 16.330", "N -1.594 3.233 16.331", "Ga -3.186 2.594 17.249", "N -0.002 5.825 17.249", "Ga 0.003 5.239 7.989", "N 0.003 3.266 8.123", "Ga -1.588 2.573 9.001", "N 1.595 5.823 8.976", "Ga 1.593 5.187 10.806", "N 1.593 3.232 10.818", "Ga 0.001 2.591 11.741", "N 0.001 0.639 11.734", "Ga -6.366 5.186 13.571", "N -3.183 8.416 13.575", "Ga -4.775 7.777 14.494", "N -4.775 5.824 14.492", "Ga -4.776 5.186 16.330", "N -1.594 8.417 16.331", "Ga -3.185 7.778 17.250", "N -3.185 5.825 17.249", "Ga -3.180 5.239 7.989", "N -3.180 3.266 8.123", "Ga -1.588 7.757 9.000", "N -1.588 5.823 8.976", "Ga -1.590 5.187 10.806", "N -1.590 3.232 10.818", "Ga -3.182 2.591 11.741", "N 0.001 5.823 11.734", "Ga 0.000 5.186 13.571", "N -0.001 3.233 13.575", "Ga -1.592 2.593 14.494", "N 1.591 5.824 14.492", "Ga 1.589 5.186 16.330", "N 1.589 3.233 16.331", "Ga -0.002 2.594 17.249", "N -0.002 0.641 17.249", "H 0.003 0.512 6.500", "H -3.180 8.093 7.168", "H 0.004 5.696 6.500", "H 0.003 2.909 7.168", "H -3.180 5.697 6.500", "H -3.180 2.909 7.168", "Ga -0.004 5.186 19.086", "N -0.004 3.233 19.086", "Ga -1.596 2.594 20.004", "N 1.587 5.825 20.005", "Ga 1.585 5.186 21.843", "N 1.585 3.233 21.843", "Ga -0.008 2.594 22.761", "N -0.009 0.641 22.765", "Ga 3.170 5.188 24.605", "N -3.191 8.418 24.598", "Ga -3.187 5.186 19.088", "N -3.187 3.233 19.087", "Ga -1.595 7.779 20.006", "N -1.595 5.826 20.006", "Ga -1.596 5.187 21.843", "N -1.597 3.234 21.841", "Ga -3.186 2.595 22.762", "N -0.005 5.826 22.762", "Ga -0.007 5.187 24.600", "N -0.011 3.234 24.596", "Ga -6.369 5.186 19.087", "N -3.187 8.417 19.087", "Ga -4.779 7.778 20.006", "N -4.778 5.825 20.008", "Ga -4.780 5.187 21.847", "N -1.596 8.418 21.845", "Ga -3.189 7.779 22.761", "N -3.186 5.826 22.764", "Ga -3.186 5.187 24.603", "N -3.184 3.234 24.599", "Ga 1.579 2.598 25.512", "N -4.782 5.829 25.510", "Ga -4.785 5.186 27.345", "N -1.593 8.418 27.337", "Ga -3.191 7.770 28.231", "N -3.190 5.826 28.246", "Ga -3.184 5.212 30.094", "N -3.186 3.259 30.089", "Ga -1.627 7.899 31.062", "N -1.657 5.940 31.061", "Ga -1.595 2.595 25.527", "N 1.576 5.827 25.530", "Ga 1.567 5.197 27.377", "N 1.577 3.245 27.344", "Ga 0.008 2.612 28.294", "N -0.010 0.662 28.254", "Ga -3.205 10.353 30.075", "N -3.207 8.422 30.034", "Ga -4.743 7.758 31.079", "N -4.803 5.825 30.945", "Ga -1.595 7.776 25.508", "N -1.592 5.822 25.527", "Ga -1.588 5.181 27.370", "N -1.593 3.229 27.372", "Ga -0.017 7.768 28.272", "N -0.019 5.814 28.350", "Ga -0.033 5.197 30.253", "N 0.025 3.252 30.167", "Ga -1.600 2.587 30.979", "N 1.622 5.834 31.016", "Pt 2.011 5.573 33.048", "Pt 0.577 2.207 34.222", "Pt 2.153 4.237 35.492", "Pt -5.792 6.114 36.656", "Pt -4.216 8.026 37.919", "Pt -1.785 3.054 33.333", "Pt -0.183 4.943 34.361", "Pt -1.847 1.635 35.580", "Pt -0.261 3.526 36.775", "Pt 1.338 5.441 37.948", "Pt -2.341 5.676 33.024", "Pt -1.047 7.704 34.253", "Pt -2.661 4.301 35.515", "Pt -1.091 6.170 36.737", "Pt -2.664 2.859 37.962", "Pt -4.751 4.704 32.700", "Pt -3.456 6.788 35.441", "Pt -1.843 8.773 36.655", "Pt -3.439 5.450 37.940", "Pt -3.514 8.194 33.199", "Pt -5.812 4.751 39.122", "Pt -4.232 6.637 40.386", "Pt -2.640 8.533 41.590", "Pt -4.232 5.237 42.849", "Pt -2.639 7.140 44.046", "Pt -4.255 3.844 45.312", "Pt -2.698 5.725 46.494", "Pt -1.103 7.622 47.716", "Pt -0.257 2.157 39.173", "Pt 1.342 4.051 40.374", "Pt -0.246 0.752 41.588", "Pt 1.346 2.649 42.826", "Pt -3.428 9.728 44.034", "Pt -5.047 6.437 45.300", "Pt -3.494 8.317 46.494", "Pt -5.081 5.030 47.716", "Pt -1.063 4.747 39.201", "Pt 0.533 6.641 40.410", "Pt -1.051 3.346 41.629", "Pt 0.549 5.241 42.846", "Pt -1.037 1.950 44.044", "Pt 0.526 3.844 45.300", "Pt 2.076 5.725 46.494", "Pt 0.489 2.438 47.716", "Pt -1.850 7.338 39.165", "Pt -3.448 4.044 40.408", "Pt -1.849 5.941 41.624", "Pt -0.257 7.830 42.865", "Pt -1.843 4.544 44.053", "Pt -0.274 6.433 45.310", "Pt -1.902 3.133 46.494", "Pt -0.307 5.030 47.716"], "doped": ["Ga 0.003 0.055 7.972", "N -3.180 8.450 8.106", "Ga -4.771 7.757 8.983", "N -4.771 5.823 8.958", "Ga -4.773 5.186 10.788", "N -1.591 8.415 10.801", "Ga -3.182 7.773 11.724", "N -3.182 5.820 11.717", "Ga -3.184 5.182 13.554", "N -3.184 3.228 13.558", "Ga -1.593 7.772 14.477", "N -1.593 5.819 14.476", "Ga -1.595 5.179 16.313", "N -1.595 3.225 16.315", "Ga -3.187 2.586 17.234", "N -0.004 5.816 17.233", "Ga 0.003 5.239 7.971", "N 0.003 3.266 8.106", "Ga -1.588 2.573 8.983", "N 1.595 5.823 8.958", "Ga 1.592 5.186 10.788", "N 1.592 3.231 10.801", "Ga 0.001 2.589 11.724", "N 0.001 0.636 11.717", "Ga -6.367 5.182 13.554", "N -3.184 8.412 13.558", "Ga -4.776 7.772 14.477", "N -4.776 5.819 14.476", "Ga -4.778 5.179 16.313", "N -1.595 8.409 16.315", "Ga -3.187 7.769 17.234", "N -3.187 5.816 17.234", "Ga -3.180 5.239 7.971", "N -3.180 3.266 8.106", "Ga -1.588 7.757 8.983", "N -1.588 5.823 8.958", "Ga -1.590 5.186 10.788", "N -1.591 3.231 10.801", "Ga -3.182 2.589 11.724", "N 0.001 5.820 11.717", "Ga -0.001 5.182 13.554", "N -0.002 3.228 13.559", "Ga -1.593 2.588 14.478", "N 1.590 5.819 14.476", "Ga 1.588 5.179 16.313", "N 1.588 3.225 16.315", "Ga -0.004 2.585 17.233", "N -0.004 0.632 17.234", "H 0.003 0.512 6.483", "H -3.180 8.093 7.150", "H 0.004 5.696 6.483", "H 0.003 2.909 7.151", "H -3.180 5.697 6.483", "H -3.180 2.909 7.151", "Ga -0.006 5.176 19.070", "N -0.006 3.223 19.071", "Ga -1.598 2.583 19.989", "N 1.585 5.814 19.990", "Ga 1.583 5.173 21.827", "N 1.583 3.219 21.828", "Ga -0.010 2.579 22.744", "N -0.011 0.626 22.750", "Ga 3.168 5.172 24.589", "N -3.194 8.402 24.588", "Ga -3.189 5.176 19.071", "N -3.189 3.223 19.071", "Ga -1.598 7.768 19.991", "N -1.597 5.814 19.990", "Ga -1.599 5.174 21.827", "N -1.600 3.221 21.826", "Ga -3.189 2.581 22.746", "N -0.008 5.812 22.746", "Ga -0.011 5.170 24.582", "N -0.013 3.218 24.580", "Ga -6.371 5.176 19.071", "N -3.189 8.407 19.072", "Ga -4.780 7.767 19.990", "N -4.781 5.813 19.993", "Ga -4.782 5.174 21.831", "N -1.599 8.405 21.830", "Ga -3.191 7.765 22.748", "N -3.189 5.812 22.749", "Ga -3.189 5.172 24.587", "N -3.188 3.219 24.584", "Ga 1.575 2.580 25.499", "N -4.785 5.811 25.495", "Ga -4.786 5.169 27.331", "N -1.593 8.399 27.332", "Ga -3.196 7.751 28.225", "N -3.192 5.804 28.233", "Ga -3.182 5.208 30.092", "N -3.138 3.223 30.083", "Ga -1.656 7.894 31.094", "N -1.660 5.940 31.044", "Ga -1.598 2.578 25.506", "N 1.572 5.809 25.511", "Ga 1.565 5.178 27.357", "N 1.570 3.226 27.334", "Ga -0.002 2.592 28.271", "N -0.014 0.648 28.227", "Ga -3.205 10.347 30.053", "N -3.224 8.420 30.015", "Ga -4.740 7.737 31.105", "N -4.808 5.812 30.913", "Ga -1.597 7.760 25.497", "N -1.595 5.806 25.510", "Ga -1.596 5.164 27.352", "N -1.597 3.211 27.349", "Ga -0.012 7.743 28.252", "N -0.024 5.791 28.328", "Ga -0.050 5.209 30.238", "N -0.025 3.231 30.169", "Ge -1.605 2.593 31.025", "N 1.617 5.888 30.965", "Pt 2.025 5.536 33.047", "Pt 0.563 2.228 34.239", "Pt 2.160 4.271 35.477", "Pt -5.800 6.133 36.658", "Pt -4.215 8.048 37.906", "Pt -1.810 3.064 33.287", "Pt -0.185 4.958 34.357", "Pt -1.851 1.667 35.571", "Pt -0.256 3.549 36.774", "Pt 1.334 5.461 37.952", "Pt -2.354 5.680 33.032", "Pt -1.060 7.710 34.259", "Pt -2.647 4.310 35.489", "Pt -1.092 6.187 36.731", "Pt -2.665 2.879 37.955", "Pt -4.746 4.670 32.675", "Pt -3.462 6.803 35.453", "Pt -1.838 8.797 36.649", "Pt -3.440 5.468 37.936", "Pt -3.526 8.177 33.192", "Pt -5.813 4.768 39.117", "Pt -4.235 6.651 40.388", "Pt -2.639 8.544 41.586", "Pt -4.233 5.244 42.846", "Pt -2.640 7.144 44.044", "Pt -4.255 3.847 45.310", "Pt -2.698 5.725 46.494", "Pt -1.103 7.622 47.716", "Pt -0.257 2.175 39.173", "Pt 1.342 4.062 40.374", "Pt -0.247 0.762 41.586", "Pt 1.344 2.657 42.826", "Pt -3.429 9.733 44.032", "Pt -5.047 6.439 45.300", "Pt -3.494 8.317 46.494", "Pt -5.081 5.030 47.716", "Pt -1.063 4.764 39.199", "Pt 0.531 6.655 40.409", "Pt -1.054 3.357 41.627", "Pt 0.547 5.249 42.845", "Pt -1.039 1.955 44.043", "Pt 0.526 3.846 45.299", "Pt 2.076 5.725 46.494", "Pt 0.489 2.438 47.716", "Pt -1.854 7.352 39.159", "Pt -3.450 4.058 40.397", "Pt -1.852 5.951 41.621", "Pt -0.259 7.838 42.860", "Pt -1.843 4.549 44.051", "Pt -0.274 6.436 45.311", "Pt -1.902 3.133 46.494", "Pt -0.307 5.030 47.716"]}, "notes_on_the_results": {"warnings": ["In r²SCAN a site about halfway to the interior of GaN differs from the like site there by −0.57 eV, so that reference depends on its depth or its neighbours.", "In r²SCAN the segregation energy from GaN changes by +0.81 eV at the lower density, so the main value isn't a lone dopant's."]}, "run_times": ["r²SCAN relaxation in our DFT code, 20 runs (166 atoms): 277 to 1,279 s each on 16 vCPUs (AMD EPYC).", "search of the dopant's sites with the learned potential PET-MAD (166 atoms): 318 s on 16 vCPUs (AMD EPYC).", "r²SCAN single point in our DFT code, 21 runs (166 atoms): 86 to 948 s each on 16 vCPUs (AMD EPYC).", "HSE06 single point in our DFT code, 5 runs (166 atoms): 426 to 1,030 s each on 60 vCPUs (Intel Xeon).", "HSE06 single point in our DFT code, 5 runs (166 atoms): 194 to 262 s each on 32 vCPUs (AMD EPYC).", "r²SCAN relaxation in our DFT code, 6 runs (498 atoms): 658 to 1,664 s each on 60 vCPUs (Intel Xeon).", "r²SCAN single point in our DFT code, 3 runs (498 atoms): 662 to 1,505 s each on 60 vCPUs (Intel Xeon).", "r²SCAN band edges of a bulk crystal in our DFT code, 2 runs (4 atoms): 7 to 9 s each on 16 vCPUs (AMD EPYC).", "HSE06 band edges of a bulk crystal in our DFT code (4 atoms): 11 s on 16 vCPUs (AMD EPYC)."]}